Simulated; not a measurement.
{"formula": "DyCu3S3", "space_group": "R-3", "property": "electric field gradients and quadrupole couplings", "method": {"name": "r²SCAN", "program": "our DFT code", "known_error": "In our tests on 74 crystals, 83 quadrupole couplings of various elements lay typically 10% from the measured ones, and within 25% four times in five, though small ones can be far off."}, "notes": ["The gradients are for atoms at rest. Vzz is the tensor's principal value of largest size. A coupling is the size of eQVzz/h, for the isotope's tabulated quadrupole moment Q (Stone, IAEA, INDC(NDS)-0833, 2021).", "Any hyperfine field from the 4f moments of Dy is left out.", "The remaining notes are on the crystal's structure and ground state.", "Dy is calculated as trivalent, with its 4f electrons held in the core, so their moment and levels are left out. Its PAW file is pslibrary's, regenerated with an added f projector that was set by agreement with VASP.", "r²SCAN puts Cu's and Ag's filled d levels too high, so such a compound's gap is typically 0.6 to 1.1 eV too narrow, and can close."], "structure": {"cell": {"a": 6.654, "c": 19.056}, "sites": [["Dy", "6c", 0, 0, 0.1665], ["Cu", "18f", 0.0005, 0.339, 0.6231], ["S", "18f", 0.0009, 0.3332, 0.4159]], "relaxed_in": "r²SCAN", "starting_structure": "a calculated one from the Materials Project"}, "values": {"sites": {"Dy": {"Vzz_1e21_V_per_m2": null}, "Cu": {"Vzz_1e21_V_per_m2": 1.49, "asymmetry": 0.29, "Vzz_axis": "towards a neighbouring S", "isotope": "63Cu", "quadrupole_coupling_size_MHz": 7.92, "highest_NQR_line_MHz": 4.02}, "S": {"Vzz_1e21_V_per_m2": 0.86, "asymmetry": 0.41, "isotope": "33S", "quadrupole_coupling_size_MHz": 1.44, "highest_NQR_line_MHz": 0.74}}}, "ground_state": {"method": "r²SCAN", "program": "our DFT code", "energy_above_hull_meV_per_atom": 0, "magnetic_order_without_4f_moments": "none"}, "notes_on_the_results": {"notes": ["In 10²¹ V/m², Vzz comes out as +0.25 (asymmetry 0.00) at Dy. That isn't given as a value, since the 4f electrons are frozen as a round shell, which leaves out their own gradient.", "By Löwdin's projections, Cu's d orbitals hold 9.80 electrons, and dxy + dx²−y² − (dxz + dyz)/2 − dz² is +0.02, with z along the axis of Vzz. These counts move charge from anions to cations, so they compare only between sites with like neighbours, and to about 0.03 electron. A positive imbalance makes Vzz more positive, but uneven p orbitals, which aren't counted, often outweigh it.", "The remaining notes are on the crystal's structure and ground state.", "An estimate puts this formula's other structure higher. It rests on a stored DFT result in VASP's r²SCAN, shifted by a fit to the scale of our DFT code's r²SCAN. Only the shift depends on a structure that a learned potential relaxed."]}, "run_times": {"this_property": ["Our DFT code, r²SCAN single point with electric field gradients (14 atoms, 196 k-points): 37 s on 4 vCPUs (Intel Xeon).", "Our DFT code, r²SCAN single point (14 atoms, 196 k-points): 48 s on 4 vCPUs (Intel Xeon).", "Together these used 5.7 vCPU-minutes."]}}